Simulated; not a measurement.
{"formula": "CaSnSe3", "space_group": "R-3", "property": "lattice thermal conductivity", "of": {"temperature_K": 600}, "method": {"name": "the phonons' Boltzmann equation with three-phonon, four-phonon and isotope scattering, and wave-like tunnelling between branches, on forces from r²SCAN+rVV10", "program": "The DFT code, phono3py 4.13 and FourPhonon 1.3, with our own scripts for the force constants", "known_error": "In our test of r²SCAN near 300 K on 7 crystals with such strongly damped phonons, it was typically a factor of 1.4 from the measured value, and mostly too low."}, "notes": ["The crystal is taken as perfectly ordered, and any mixing of its elements on one kind of site, as in a solid solution, would usually lower the conductivity, and greatly if their masses differ widely.", "The conductivity is a mean over directions, for the perfect lattice as it is at 0 K, whether or not that survives to this temperature.", "The force constants were fitted to the forces in 142 randomly displaced supercells, with Born charges found by perturbation theory with r²SCAN.", "The strongest bonds set the cubic forces' share, which says little of a loosely held atom.", "The carriers' medians are weighted by the heat that each mode carries, and that of the free path needn't be the product of the other two. These medians follow whichever modes still carry the heat, so more scattering can raise them.", "Branches are counted from the lowest at each wavevector.", "The phonons' mesh has 1,089 wavevectors, and a listed mode's share of the heat is that of all its equivalent wavevectors together. The modes nearest Γ also stand for the longer waves that the mesh misses, so their shares, and those of the lowest frequencies, depend on the mesh.", "Tunnelling between branches is in the conductivity, and is left out of the shares of the heat and of the medians.", "Wavevectors q are in the reciprocal axes of the conventional cell.", "The values leave out spin–orbit coupling.", "The remaining notes are on the crystal's structure and ground state.", "The gap in r²SCAN+rVV10 is typically 20 to 30% too narrow, by our tests."], "caution": "Some of these results are doubtful; see the notes after them.", "values": {"conductivity_W_per_m_K": 1.3, "conductivity_by_axis_W_per_m_K": {"a": 1.3, "b": 1.3, "c": 1.2}, "isotopically_pure_conductivity_W_per_m_K": 1.3, "conductivity_in_100_nm_grains_W_per_m_K": 1.0, "conductivity_by_axis_within_one_100_nm_grain_W_per_m_K": {"a": 1.1, "b": 1.1, "c": 0.99}, "frequency_below_which_heat_is_carried_in_100_nm_grains_cm-1": {"50%": 41, "90%": 139}, "percent_of_heat_by_the_lowest_three_branches_in_100_nm_grains": 64, "lattice_thermal_diffusivity_mm2_per_s": 0.84, "isochoric_heat_capacity_MJ_per_m3_K": 1.5, "heat_carriers": {"median_free_path_nm": 14, "median_speed_km_per_s": 1.9, "median_lifetime_ps": 6.3, "percent_of_heat_capacity_that_carries_half_the_heat": 0.89}, "frequency_below_which_heat_is_carried_cm-1": {"50%": 36, "90%": 111}, "percent_of_heat_by_frequency_cm-1": {"0 to 20": 18, "20 to 40": 40, "40 to 60": 16, "60 to 80": 8, "80 to 100": 6, "100 to 120": 4, "120 to 140": 1, "140 to 160": 3, "over 160": 5}, "percent_of_heat_by_branch": {"1": 20, "2": 25, "3": 27, "4": 3, "5": 3, "6": 3, "7 to 30": 19}, "modes_that_carry_the_most_heat": [{"branch": 3, "at": "q = (1/11, 0, 0)", "equivalent_wavevectors": 6, "frequency_cm-1": 21, "speed_km_per_s": 4.1, "lifetime_ps": 31, "percent_of_heat": 7.4}, {"branch": 2, "at": "q = (1/11, 0, 0)", "equivalent_wavevectors": 6, "frequency_cm-1": 12, "speed_km_per_s": 2.4, "lifetime_ps": 40, "percent_of_heat": 3.2}, {"branch": 3, "at": "q = (0, 0, 1/3)", "equivalent_wavevectors": 2, "frequency_cm-1": 22, "speed_km_per_s": 3.6, "lifetime_ps": 32, "percent_of_heat": 2.6}, {"branch": 2, "at": "q = (0, 1/11, 1/3)", "equivalent_wavevectors": 6, "frequency_cm-1": 16, "speed_km_per_s": 2.3, "lifetime_ps": 36, "percent_of_heat": 2.6}, {"branch": 3, "at": "q = (1/11, 0, 1/3)", "equivalent_wavevectors": 6, "frequency_cm-1": 30, "speed_km_per_s": 3.9, "lifetime_ps": 12, "percent_of_heat": 2.5}, {"branch": 3, "at": "q = (1/11, 1/11, 0)", "equivalent_wavevectors": 6, "frequency_cm-1": 36, "speed_km_per_s": 4.0, "lifetime_ps": 11, "percent_of_heat": 2.0}, {"branch": 3, "at": "q = (0, 1/11, 1/3)", "equivalent_wavevectors": 6, "frequency_cm-1": 30, "speed_km_per_s": 3.8, "lifetime_ps": 9.3, "percent_of_heat": 1.9}, {"branch": 1, "at": "q = (0, 1/11, 1/3)", "equivalent_wavevectors": 6, "frequency_cm-1": 14, "speed_km_per_s": 2.1, "lifetime_ps": 31, "percent_of_heat": 1.8}], "heat_capacity_weighted_anharmonic_linewidth_percent_of_frequency": 5.3, "cubic_forces_at_classical_thermal_displacements_percent_of_harmonic": 28, "four_phonon_percent_of_heat_carrying_phonons_scattering": 10, "tunnelling_percent_of_conductivity": 22}, "structure": {"cell": {"a": 6.995, "c": 19.361}, "sites": [["Ca", "6c", 0, 0, 0.1437], ["Sn", "6c", 0, 0, 0.3416], ["Se", "18f", 0.0166, 0.3792, 0.9201]], "relaxed_in": "r²SCAN+rVV10", "starting_structure": "a calculated one from the Alexandria database"}, "ground_state": {"method": "r²SCAN+rVV10", "program": "dft", "energy_above_hull_meV_per_atom": 110, "magnetic_order": "none"}, "notes_on_the_results": {"notes": ["The conductivity would be 9% higher without four-phonon scattering, and unchanged in the relaxation-time approximation.", "Our own correction for the longest sound waves, which phono3py's mesh samples poorly, gives 9% of the conductivity.", "The grains' walls are taken to scatter every phonon. The conductivity in grains includes 0.28 W/(m K) of tunnelling, which was calculated again with the walls' scattering added to the modes' widths. The values by axis within one grain include tunnelling.", "Tunnelling isn't calculated again for the mean values without four-phonon scattering and with one isotope of each element, but is held at 0.28 W/(m K).", "By the fitted force constants, the lowest optical mode at Γ is 64 cm⁻¹, with 62% of its kinetic energy on Sn and 36% on Se; and the lowest mode of the waves that double the cell, at q = (1/2, 0, 1/2), is 36 cm⁻¹, with 68% of its kinetic energy on Se and 24% on Sn. Under 40 cm⁻¹ the fit can be off by tens of cm⁻¹, and can hide a weak instability. A mode can be low because its atoms are heavy, so these shares needn't show which atom is held most loosely.", "At 600 K its phonons are strongly damped. Heat then also shifts their frequencies, which is left out, and can change the value by a third or more.", "A separate calculation of its harmonic spectrum, by frozen waves, found no imaginary mode at its own wavevectors."]}, "run_times": {"this_property": ["Drawing of randomly displaced supercells: 2 s on 4 vCPUs (AMD EPYC).", "r²SCAN+rVV10 single point, 146 runs: from 5 s (30 atoms, 12 k-points) to 57 s (50 atoms, 12 k-points) on 16 vCPUs, summing to 52 min.", "r²SCAN DFPT permittivity and Born charges with their ground state (10 atoms, 98 k-points, further k-points of its own for the field's response): 59 s on 16 vCPUs (Intel Xeon).", "phono3py and FourPhonon, phonon Boltzmann transport with three-phonon scattering and randomly sampled four-phonon processes, after a fit of force constants to given forces (10 atoms, 1,089 three-phonon q-points): 3.9 min on 16 vCPUs (Intel Xeon).", "Together these used 15 vCPU-hours."]}}